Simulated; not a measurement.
{"formula": "NbFe2Ni9", "space_group": "P4/mmm", "property": "altermagnetism and spin splitting", "method": {"name": "r²SCAN", "program": "dft", "known_error": "Its classing of a given order agreed with a second analysis for all 137 antiferromagnets in our tests, so it is as sure as the calculated order and structure."}, "notes": ["These values belong to the calculated collinear order, which may well not be the real one, and another order would have others.", "The remaining notes are on the crystal's structure and ground state.", "r²SCAN puts the magnetic metals Cr, Fe and Co too low in energy beside many of their compounds, so one that has been made can seem unstable, most of all where that element is among its competing phases.", "r²SCAN can give a metal moments that are too large, or that the real one lacks, and can choose the wrong order."], "caution": "The crystal's structure or ground state is in some doubt; see the notes after the results.", "structure": {"cell": {"a": 3.565, "c": 10.636}, "sites": [["Nb", "1a", 0, 0, 0], ["Fe", "2g", 0, 0, 0.3397], ["Ni", "1c", 0.5, 0.5, 0], ["Ni", "2e", 0, 0.5, 0.5], ["Ni", "2h", 0.5, 0.5, 0.3365], ["Ni", "4i", 0, 0.5, 0.1733]], "relaxed_in": "r²SCAN", "starting_structure": "a calculated one from the Alexandria database"}, "values": {"is_altermagnet": false, "largest_spin_moment_within_a_sphere_μB": 3.27}, "ground_state": {"method": "r²SCAN", "program": "dft", "energy_above_hull_meV_per_atom": 29, "magnetic_order": "antiferromagnetic", "kind_of_order_is_decided_in_this_method": false}, "notes_on_the_results": {"notes": ["In the calculated order, spins are parallel out to 7.13 Å, and opposed in all of the Ni3–Ni3 pairs at 7.16 Å and in all of the Fe–Fe pairs at 7.23 Å. That leaves out the Ni atoms with smaller moments. An element's sites are numbered as they come in the structure. The real crystal's pattern can be another.", "It isn't an altermagnet, since a translation takes one spin's atoms to the other's, which makes the two spins' bands the same at every k-point. None of the orders that were searched is one.", "The remaining notes are on the crystal's structure and ground state.", "The magnetic order is undecided, since the lowest states are too close to rank with confidence."]}}